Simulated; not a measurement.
{"formula": "RbNaOs2O8", "space_group": "C2/m", "property": "Bader charges", "method": {"name": "r²SCAN, with Bader's analysis of the density", "program": "our DFT code", "known_error": "In our tests on over 100 crystals, our DFT code's and VASP's mean charges of an element differed by 0.01 e in the median, and by about 0.3 e at most, in perchlorates, where our DFT code's match a calculation with all the electrons."}, "notes": ["A Bader charge is not an oxidation state: in a salt it's usually smaller, and in an alloy it also counts how the atoms share the space.", "Our own script averages the atoms' charges, and gives any maximum of the density on a bond between two like atoms of a non-metal or metalloid to those atoms.", "The values leave out spin–orbit coupling.", "The remaining notes are on the crystal's structure and ground state.", "The magnetic orders were compared without spin–orbit coupling, which is strong on Os, and can change which is lowest.", "r²SCAN can choose the wrong magnetic order, or give one to a crystal that really has none."], "caution": "The crystal's structure or ground state is in some doubt; see the notes after the results.", "structure": {"cell": {"a": 10.446, "b": 5.928, "c": 7.674, "beta": 90.45}, "sites": [["Rb", "2a", 0, 0, 0], ["Na", "2c", 0, 0, 0.5], ["Os", "4i", 0.33, 0, 0.2329], ["O", "4i", 0.1727, 0, 0.3051], ["O", "4i", 0.3199, 0, 0.006], ["O", "8j", 0.0838, 0.2653, 0.6965]], "relaxed_in": "r²SCAN", "starting_structure": "a calculated one from the Alexandria database"}, "values": {"mean_charges_e": {"Rb": 0.91, "Na": 0.91, "Os": 2.6, "O": -0.88}, "mean_basin_volumes_Å3": {"Rb": 25.9, "Na": 8.3, "Os": 13.7, "O": 19.5}}, "ground_state": {"method": "r²SCAN", "program": "our DFT code", "energy_above_hull_meV_per_atom": 47, "magnetic_order": "antiferromagnetic", "kind_of_order_is_decided_in_this_method": false}, "notes_on_the_results": {"notes": ["The basins leave out 9% of the cell, where the density is under 0.001 electrons per bohr³.", "The remaining notes are on the crystal's structure and ground state.", "The crystal's relaxation began in space group P-3m1 with 12 atoms in the primitive cell, and didn't keep that symmetry.", "The magnetic order is undecided, since the lowest states are too close to rank with confidence.", "Without a U, the gap in r²SCAN of a compound with moments on an open d shell can be several times too narrow."]}, "run_times": {"this_property": ["Our DFT code, r²SCAN single point with Bader charges (24 atoms, 144 k-points, spin-polarised): 38 s on 16 vCPUs (Intel Xeon)."]}}